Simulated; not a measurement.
{"formula": "Mg3VO4", "space_group": "Cmmm", "property": "magnetocrystalline anisotropy and orbital moments", "method": {"name": "r²SCAN with spin–orbit coupling, in the projected form, by second variation", "program": "dft", "known_error": "On insulators with first-row d³ or high-spin d⁵ ions in our tests, it missed the measured anisotropy by up to 0.35 meV per magnetic atom. On eight of those in the DFT code, second variation missed by up to 0.13 meV, which was half of that crystal's measured value, and gave the wrong sign for one with a tiny anisotropy. r²SCAN has no unique form for spins that can tilt. On 60 random magnets with small cells, in the DFT code but with older PAW data and coarser k-meshes, the spin–orbit part in its multicollinear form, which we trust less, differed from the projected form's by a median of 21%, and had the other sign for 6. In the projected form, second variation came within 10% of self-consistent runs for 56 of the 58 of those that had both."}, "notes": ["These values belong to the calculated collinear order, which may well not be the real one, and another order would have others.", "Spin–orbit coupling is added to the collinear state by second variation. In r²SCAN the spin moments within atomic spheres are V ±2.16 μB. This calculation leaves out the U, so its moments and gap differ from the ground state's. Without spin–orbit coupling, and on a rough k-mesh, the gap is about 2.0 eV.", "The anisotropy is for 0 K, and includes the dipolar energy. We haven't tested the orbital moments against measurements.", "The remaining notes are on the crystal's structure and ground state.", "In our tests on oxides, the gap in r²SCAN with a U missed measured ones by 0.5 eV on average, and was about as often too wide as too narrow.", "r²SCAN+U can choose the wrong magnetic order, or give one to a crystal that really has none."], "caution": "Some of these results are doubtful; see the notes after them.", "structure": {"cell": {"a": 6.017, "b": 8.494, "c": 2.976}, "sites": [["Mg", "2a", 0, 0, 0], ["Mg", "4f", 0.25, 0.25, 0.5], ["V", "2b", 0.5, 0, 0], ["O", "4h", 0.2414, 0, 0.5], ["O", "4i", 0, 0.2467, 0]], "relaxed_in": "r²SCAN+U (U = 1 eV on V)", "starting_structure": "a calculated one from the Open Quantum Materials Database"}, "values": {"anisotropy_constant_MJ_per_m3": 0.0013, "anisotropy_energy_meV_per_magnetic_atom": 0.0006, "hard_axis": "c", "direction_is_clear_of_the_known_error": false, "orbital_moments_μB": {"spins along b": {"V": -0.021}, "spins along a": {"V": -0.022}}}, "ground_state": {"method": "r²SCAN+U", "program": "dft", "energy_above_hull_meV_per_atom": 6, "magnetic_order": "antiferromagnetic"}, "notes_on_the_results": {"notes": ["In the calculated order, spins are opposed in all of the V–V pairs at 2.98 Å. The real crystal's pattern can be another.", "The easiest direction comes out as b. Spins along a cost 0.0006 meV per magnetic atom more, and along c, the hardest, 0.0353. The barrier between the first two is K = 0.0013 MJ/m³. K is less than semilocal functionals usually miss by in an insulator, so which direction is easier isn't settled.", "In meV per magnetic atom, the energy along a less that along b is made of −0.0011 from spin–orbit coupling in second variation and +0.0017 from the dipolar fields between the atoms (without a sample's shape). Half the change in each element's spin–orbit energy is Mg +0.0000, V −0.0009, O −0.0002. That splits what two elements cause together equally between them, and would add up to the first part if second order were exact.", "Orbital moments are means over a site's atoms, projected on orthogonalised (Löwdin) atomic orbitals, in second variation, and positive where parallel to the atom's spin.", "The dipolar part is summed over the spin density of the run without spin–orbit coupling. It leaves out each atom's field on itself, taking an atom to be all the points that lie nearest to it. With touching spheres as the atoms, it would be +0.0026 meV per magnetic atom, in place of +0.0017.", "In its projected form, r²SCAN sees the spin density only along the direction that is being tested, so a tilt of the spins away from that direction has no exchange field.", "The finest k-mesh has 512 points, with a smearing of 0.05 eV. The directions are compared by their free energies at that smearing. The PAW data and the cutoff, of 594 eV, are the defaults of the DFT code.", "The remaining notes are on the crystal's structure and ground state.", "The lowest calculated mixture of competing phases rests on the fitted energy of V, with which that metal's compounds are usually off by 0.1 eV for each of its atoms, and seldom by over 0.3. Alloys and other metal-rich compounds of V are left out in r²SCAN+U, and one of them might lower the mixture."]}, "run_times": {"this_property": ["r²SCAN single point (16 atoms, 64 k-points, spin-polarised): 18 s on 4 vCPUs (Intel Xeon).", "NumPy and SciPy, dipolar sum over the spin density: 12 s on 4 vCPUs (Intel Xeon).", "r²SCAN single point with force-theorem magnetic anisotropy, continued from the converged state, 2 runs (16 atoms, 64 k-points, spin-polarised): 73 s and 3.6 min (512-point k-mesh for the non-self-consistent bands) on 4 vCPUs (Intel Xeon).", "Together these used 21 vCPU-minutes."]}}